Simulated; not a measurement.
{"formula": "ZrO2", "space_group": "P2_1/c", "property": "a dopant's or impurity's charge states, levels and formation energy", "of": {"defect": "Re on Zr's site"}, "series": ["Guests on Zr's site in ZrO2 (P2_1/c)", "Re on Zr's site in different crystals"], "results": {"r²SCAN": {"method": {"name": "r²SCAN supercell at one k-point, searched from several starting structures in PBEsol, with more supplied afterwards, corrected for its size, and set against HSE06's band edges, with the energies of the states that are stable or nearly so from a larger supercell of 144 atoms", "program": "VASP 6.6.1 for the supercells and the alignment of the band edges, and our DFT code for the host's permittivities, gap in HSE06 and competing phases, with our own scripts for the search, the relaxations and the size correction", "known_error": "As it's run here, against 33 measured levels of 4d and 5d metals on a site (21 in Si or Ge), this method was 0.18 eV off on average, or 14% of the gap (35% at worst), and mostly too high, where guessing mid-gap is 26% off. Any that it didn't find in the gap (5) count as at its edge. That passed our mark. The tests of the method as it's run here weren't blind: the calculation, and our rules for which values count, were refined after results on those cases had been seen, though nothing was fitted to them. Formation energies were checked only for 8 interstitial 3d metals in Si, and were 0.43 eV (16%) from measured ones on average, and mostly too low.", "formation_energies": "They are VASP's, all lowered by 0.34 eV, which is our DFT code's difference from it on single points at a charge of +1, each with its own elements. That is because VASP's PAW files here are lighter. At a charge of −5 the shifted energy still lies about 0.30 eV below our DFT code's. The codes' difference can change with the guest's valence and bonds, so at another charge most of that shift may not apply."}, "values": {"host_band_gap_in_HSE06_eV": 5.21, "stable_charges": [3, 2, 1, 0, -1, -3, -4, -5], "further_charges_may_be_stable": true, "transition_levels": [{"charges": "+3/+2", "above_valence_band_eV": 1.49, "below_conduction_band_eV": 3.71}, {"charges": "+2/+1", "above_valence_band_eV": 2.0, "below_conduction_band_eV": 3.2}, {"charges": "+1/0", "above_valence_band_eV": 3.05, "below_conduction_band_eV": 2.16}, {"charges": "0/-1", "above_valence_band_eV": 4.49, "below_conduction_band_eV": 0.72}, {"charges": "-1/-3", "above_valence_band_eV": 4.61, "below_conduction_band_eV": 0.6}, {"charges": "-3/-4", "above_valence_band_eV": 4.62, "below_conduction_band_eV": 0.59}, {"charges": "-4/-5", "above_valence_band_eV": 4.74, "below_conduction_band_eV": 0.46}], "formation_energy_with_fermi_level_at_valence_band_top_eV": {"+3": -5.14, "+2": -3.65, "+1": -1.64, "0": 1.4, "-1": 5.89, "-2": 10.65, "-3": 15.12, "-4": 19.74, "-5": 24.48}, "formation_energy_with_fermi_level_in_mid_gap_eV": 0.96, "growth_for_these_energies": {"favours_the_defect": "most", "chemical_potentials_from_elements_at_0_K_eV": {"Re": 0.0, "Zr": -6.31}, "in_equilibrium_with": ["solid ReO₂ from the Materials Project"]}, "unpaired_electrons": {"+3": 0, "+2": 1, "+1": 2, "0": 3, "-1": 2, "-3": 0, "-4": 1, "-5": 0}, "capture_of_a_carrier": {"charge_before": 0, "captures": "hole", "zero_phonon_line_eV": 3.05, "relaxation_energy_eV": 1.26, "mean_phonon_energy_meV": 52, "huang_rhys_factor": 24.3, "classical_barrier_to_nonradiative_capture_eV": 0.63, "emission_peak_if_radiative_eV": 1.79, "emission_width_at_300_K_eV": 0.69}}, "bader_charges": {"method": "Bader's partition of r²SCAN's density in our DFT code, on VASP's structures and spins, in units of e. They are usually much smaller than formal charges.", "by_the_cell's_charge": {"+3": {"guest": 3.07, "atom_that_it_replaces": 2.69, "nearest_neighbours": [{"element": "O", "count": 7, "mean_charge": -1.16, "in_the_perfect_crystal": -1.35}]}, "+2": {"guest": 2.83, "atom_that_it_replaces": 2.69, "nearest_neighbours": [{"element": "O", "count": 7, "mean_charge": -1.21, "in_the_perfect_crystal": -1.35}]}, "+1": {"guest": 2.59, "atom_that_it_replaces": 2.69, "nearest_neighbours": [{"element": "O", "count": 7, "mean_charge": -1.25, "in_the_perfect_crystal": -1.35}]}, "0": {"guest": 2.28, "atom_that_it_replaces": 2.69, "nearest_neighbours": [{"element": "O", "count": 6, "mean_charge": -1.29, "in_the_perfect_crystal": -1.34}]}, "−1": {"guest": 1.91, "atom_that_it_replaces": 2.69, "nearest_neighbours": [{"element": "O", "count": 6, "mean_charge": -1.3, "in_the_perfect_crystal": -1.34}]}, "−3": {"guest": 1.13, "atom_that_it_replaces": 2.69, "nearest_neighbours": [{"element": "O", "count": 5, "mean_charge": -1.29, "in_the_perfect_crystal": -1.34}]}, "−4": {"guest": 0.75, "atom_that_it_replaces": 2.69, "nearest_neighbours": [{"element": "O", "count": 4, "mean_charge": -1.31, "in_the_perfect_crystal": -1.34}]}, "−5": {"guest": 0.47, "atom_that_it_replaces": 2.69, "nearest_neighbours": [{"element": "O", "count": 4, "mean_charge": -1.32, "in_the_perfect_crystal": -1.34}]}}}, "second_code": {"method": "Our DFT code repeated the stable states in r²SCAN as single points on VASP's structures and spins, with its own PAW files and its own energies of the elements. It then searched each for a lower electronic state, with the spin free and the atoms held. The structures, the band edges, any change in a larger supercell and any hydrogen-like estimate are taken from the first calculation, so those aren't checked.", "levels_above_valence_band": {"(+3/+2)": {"VASP_eV": 1.49, "dft_eV": 1.63, "difference_as_percent_of_the_gap": 2.6}, "(+2/+1)": {"VASP_eV": 2.0, "dft_eV": 2.14, "difference_as_percent_of_the_gap": 2.5}, "(+1/0)": {"VASP_eV": 3.05, "dft_eV": 3.12, "difference_as_percent_of_the_gap": 1.5}, "(0/−1)": {"VASP_eV": 4.49, "dft_eV": 4.58, "difference_as_percent_of_the_gap": 1.8}, "(−1/−3)": {"VASP_eV": 4.61, "dft_eV": 4.65, "difference_as_percent_of_the_gap": 0.8}, "(−3/−4)": {"VASP_eV": 4.62, "dft_eV": 4.63, "difference_as_percent_of_the_gap": 0.2}, "(−4/−5)": {"VASP_eV": 4.74, "dft_eV": 4.78, "difference_as_percent_of_the_gap": 0.7}}, "formation_energy_from_the_elements_in_mid_gap": {"VASP_eV": 7.61, "dft_eV": 7.27, "difference_as_percent": -4.5}, "search_by_charge": {"+3": "It found no state more than 0.05 eV lower.", "+2": "It found no state more than 0.05 eV lower.", "+1": "It found no state more than 0.05 eV lower.", "0": "It found no state more than 0.05 eV lower.", "−1": "It found no state more than 0.05 eV lower.", "−3": "It found no state more than 0.05 eV lower.", "−4": "It found no state more than 0.05 eV lower.", "−5": "It found no state more than 0.05 eV lower."}}, "g0w0": {"method": "Our DFT code ran G₀W₀ from r²SCAN, without spin–orbit coupling, on the host's own cell, with a k-mesh of 3×3×3, and on the defect's closed shells, with the supercell's 72 sites and one k-point. A closed shell's quasiparticle gives the level with the atoms held, and our own code corrects that for the cell's size, taking its charge as a point. VASP's energy of the relaxation that follows is added where an electron leaves, and subtracted where one arrives. A level that takes several electrons at once is the mean of its steps. These levels weren't converged in the cell's size or checked against measurements, and a d or f level can depend strongly on the functional from which G₀W₀ starts.", "host's_gap_eV": 5.5, "levels": {"(+3/+2)": {"r²SCAN's_level_as_percent_of_HSE06's_gap": 29, "G₀W₀'s_level_above_its_valence_band_eV": 1.38, "as_percent_of_its_gap": 25, "steps": [{"from_charge": 3, "to_charge": 2, "G₀W₀'s_level_with_the_atoms_held_eV": 2.1, "r²SCAN's_relaxation_energy_eV": 0.68, "change_in_a_larger_supercell_eV": -0.04}]}, "(−4/−5)": {"r²SCAN's_level_as_percent_of_HSE06's_gap": 91, "G₀W₀'s_level_above_its_valence_band_eV": 4.85, "as_percent_of_its_gap": 88, "steps": [{"from_charge": -5, "to_charge": -4, "G₀W₀'s_level_with_the_atoms_held_eV": 4.19, "r²SCAN's_relaxation_energy_eV": 0.64, "change_in_a_larger_supercell_eV": 0.03}]}}}}, "HSE06": {"method": {"name": "HSE06 supercell at one k-point, with the atoms relaxed from where r²SCAN left them after a search in PBEsol, and from the structures that were supplied afterwards, and corrected for its size, with r²SCAN's changes of energy in a larger supercell of 144 atoms", "program": "Our DFT code, after the semilocal runs in VASP 6.6.1, with our own scripts for the search, the relaxations and the size correction", "known_error": "As it's run here, against 33 measured levels of 4d and 5d metals on a site (21 in Si or Ge), this method was 0.12 eV off on average, or 10% of the gap (32% at worst), and mostly too high, where guessing mid-gap is 26% off. Any that it didn't find in the gap (6) count as at its edge. That passed our mark. The tests of the method as it's run here weren't blind: the calculation, and our rules for which values count, were refined after results on those cases had been seen, though nothing was fitted to them."}, "values": {"host_band_gap_eV": 5.29, "stable_charges": [3, 2, 1, 0, -1, -4, -5], "further_charges_may_be_stable": true, "transition_levels": [{"charges": "+3/+2", "above_valence_band_eV": 1.47, "below_conduction_band_eV": 3.82}, {"charges": "+2/+1", "above_valence_band_eV": 2.0, "below_conduction_band_eV": 3.29}, {"charges": "+1/0", "above_valence_band_eV": 2.97, "below_conduction_band_eV": 2.32}, {"charges": "0/-1", "above_valence_band_eV": 4.64, "below_conduction_band_eV": 0.65}, {"charges": "-1/-4", "above_valence_band_eV": 4.85, "below_conduction_band_eV": 0.44}, {"charges": "-4/-5", "above_valence_band_eV": 4.92, "below_conduction_band_eV": 0.37}], "capture_of_a_carrier": {"charge_before": 0, "captures": "hole", "zero_phonon_line_eV": 2.97, "relaxation_energy_eV": 1.37, "mean_phonon_energy_meV": 59, "huang_rhys_factor": 23.5, "classical_barrier_to_nonradiative_capture_eV": 0.46, "emission_peak_if_radiative_eV": 1.59, "emission_width_at_300_K_eV": 0.74}}}, "DD-RSH-CAM": {"method": {"name": "DD-RSH-CAM supercell at one k-point, with the atoms relaxed from where r²SCAN left them after a search in PBEsol, and from the structures that were supplied afterwards, and corrected for its size, with r²SCAN's changes of energy in a larger supercell of 144 atoms", "program": "Our DFT code, after the semilocal runs in VASP 6.6.1, with our own scripts for the search, the relaxations and the size correction", "known_error": "As it's run here, against 31 measured levels of 4d and 5d metals on a site (21 in Si or Ge), this method was 0.17 eV off on average, or 13% of the gap (32% at worst), and mostly too high, where guessing mid-gap is 25% off. Any that it didn't find in the gap (6) count as at its edge. That passed our mark. It gave no value for 2 more. The tests of the method as it's run here weren't blind: the calculation, and our rules for which values count, were refined after results on those cases had been seen, though nothing was fitted to them."}, "values": {"host_band_gap_eV": 6.33, "stable_charges": [3, 2, 1, 0, -1, -4, -5], "further_charges_may_be_stable": true, "transition_levels": [{"charges": "+3/+2", "above_valence_band_eV": 1.97, "below_conduction_band_eV": 4.36}, {"charges": "+2/+1", "above_valence_band_eV": 2.4, "below_conduction_band_eV": 3.93}, {"charges": "+1/0", "above_valence_band_eV": 3.32, "below_conduction_band_eV": 3.01}, {"charges": "0/-1", "above_valence_band_eV": 5.34, "below_conduction_band_eV": 0.99}, {"charges": "-1/-4", "above_valence_band_eV": 5.66, "below_conduction_band_eV": 0.67}, {"charges": "-4/-5", "above_valence_band_eV": 5.68, "below_conduction_band_eV": 0.65}], "capture_of_a_carrier": {"charge_before": 0, "captures": "hole", "zero_phonon_line_eV": 3.32, "relaxation_energy_eV": 1.43, "mean_phonon_energy_meV": 63, "huang_rhys_factor": 22.7, "classical_barrier_to_nonradiative_capture_eV": 0.63, "emission_peak_if_radiative_eV": 1.89, "emission_width_at_300_K_eV": 0.77}}}}, "agreement": "The functionals r²SCAN, HSE06 and DD-RSH-CAM agree that this defect can turn positive (a donor level) or negative (an acceptor level), but not on its charges: in r²SCAN it is stable at a charge of +3, +2, +1, 0, −1, −3, −4 and −5; in HSE06 and DD-RSH-CAM at +3, +2, +1, 0, −1, −4 and −5. A level counts here however deep it is, and needn't dope the crystal. Further charges may be stable in each. Of the levels that can be compared, (+1/0) differs most: r²SCAN, HSE06 and DD-RSH-CAM put it 59%, 56% and 52% of the way up their gaps, and differ by 7% of the gap. These results aren't independent: they share the structures that were supplied, the hybrids otherwise start from r²SCAN's structures and spins, or from each other's, and try no other charge, and r²SCAN takes HSE06's band edges.", "formation_energy_from_the_elements_in_mid_gap": {"about": "The guest comes from its element at 0 K, and any atom that it replaces returns to its own, so no compound limits their chemical potentials. The Fermi level is in the middle of HSE06's gap, and each method has its own lowest charge there. The elements have r²SCAN's structures and magnetic orders in each method, but for weak moments and moves worth under 0.05 eV, and any change that r²SCAN found in a larger supercell is added in each, unless the notes on HSE06 say otherwise. Unless it's noted otherwise, the r²SCAN and rev-vdW-DF2 values are VASP's, shifted by our DFT code's difference from it on single points in r²SCAN. The HSE06 value comes from the same code and supercells as its levels, with no dispersion forces. The rev-vdW-DF2 value comes from single points in VASP on r²SCAN's structures and spins, at each charge within 0.5 eV of the lowest in r²SCAN. HSE06's and rev-vdW-DF2's formation energies haven't been checked against measurements. HSE06's value rests on elemental Re and Zr, and a hybrid is poorly suited to a metal with partly filled d bands. The shift of VASP's values is 0.34 eV downwards.", "r²SCAN": {"program": "VASP, shifted towards our DFT code", "charge": 1, "energy_eV": 7.27}, "HSE06": {"program": "our DFT code", "charge": 1, "energy_eV": 7.31, "by_charge_with_fermi_level_at_valence_band_top_eV": {"+3": 1.2, "+2": 2.67, "+1": 4.67, "0": 7.63, "−1": 12.27, "−4": 26.83, "−5": 31.75}}, "rev-vdW-DF2": {"program": "VASP, shifted towards our DFT code", "charge": 1, "energy_eV": 7.25}, "agreement": {"on_the_sign": "they agree", "spread_eV": 0.06, "spread_as_percent_of_the_mean_size": 1}}, "explaining_quantities": {"about": "These are for the first supercell, and the charges that came out stable, except those whose energy is only an estimate. Each functional relaxes from the last one's structure, and stops once it's predicted to gain under 8 meV more (16 in r²SCAN, after its first step), so distances may be a few hundredths of an Å off its own minimum, or still the last one's. One k-point can split bonds that should be equal, by as much as 6% for a soft centre in a narrow gap, and so a splitting of that size doesn't show a real distortion. A guest's move off its site may be false too. Orbitals are Kohn–Sham ones at the supercell's one k-point, which misses the band edges, and count from that functional's own valence-band top with no correction for the cell's charge, so they aren't transition levels. The nearest atoms needn't all be bonded.", "host_band_edges_on_r²SCAN's_structure_with_the_mean_potentials_aligned": {"r²SCAN": {"valence_band_top_eV": 0.0, "conduction_band_bottom_eV": 4.15}, "HSE06": {"valence_band_top_eV": -0.7, "conduction_band_bottom_eV": 4.51}}, "host_static_permittivity_in_r²SCAN_principal_values": [16.5, 21.0, 22.8], "r²SCAN": {"moments_and_shares": "within VASP's atomic spheres", "nearest_atoms_of_the_replaced_atom_Å": {"O": [2.06, 2.07, 2.15, 2.16, 2.17, 2.26, 2.26]}, "by_charge": {"+3": {"no_atom_moved_in_this_functional": true, "nearest_atoms_Å": {"O": [1.84, 1.85, 1.91, 1.97, 2.01, 2.16, 2.19]}, "guest_off_its_site_Å": 0.02, "largest_move_of_a_host_atom_Å": 0.26, "the_cell's_moment_μB": 0, "highest_filled_orbital": {"eV": -0.1, "percent_on_the_guest": 0}, "lowest_empty_orbital": {"eV": 1.38, "percent_on_the_guest": 63}}, "+2": {"no_atom_moved_in_this_functional": true, "nearest_atoms_Å": {"O": [1.88, 1.9, 2.0, 2.02, 2.02, 2.15, 2.21]}, "guest_off_its_site_Å": 0.04, "largest_move_of_a_host_atom_Å": 0.2, "the_cell's_moment_μB": 1, "moment_on_the_guest_μB": 0.81, "highest_filled_orbital": {"eV": 1.06, "percent_on_the_guest": 63}, "lowest_empty_orbital": {"eV": 1.82, "percent_on_the_guest": 63}}, "+1": {"no_atom_moved_in_this_functional": true, "nearest_atoms_Å": {"O": [1.96, 2.0, 2.02, 2.08, 2.08, 2.14, 2.14]}, "guest_off_its_site_Å": 0.04, "largest_move_of_a_host_atom_Å": 0.14, "the_cell's_moment_μB": 2, "moment_on_the_guest_μB": 1.61, "highest_filled_orbital": {"eV": 1.38, "percent_on_the_guest": 63}, "lowest_empty_orbital": {"eV": 3.12, "percent_on_the_guest": 74}}, "0": {"no_atom_moved_in_this_functional": true, "nearest_atoms_Å": {"O": [1.96, 2.0, 2.04, 2.09, 2.13, 2.14, 2.76]}, "guest_off_its_site_Å": 0.24, "largest_move_of_a_host_atom_Å": 0.27, "the_cell's_moment_μB": 3, "moment_on_the_guest_μB": 2.48, "highest_filled_orbital": {"eV": 1.83, "percent_on_the_guest": 70}, "lowest_empty_orbital": {"eV": 3.88, "percent_on_the_guest": 64}}, "-1": {"nearest_atoms_Å": {"O": [2.02, 2.02, 2.1, 2.14, 2.19, 2.21, 2.72]}, "guest_off_its_site_Å": 0.22, "largest_move_of_a_host_atom_Å": 0.26, "the_cell's_moment_μB": 2, "moment_on_the_guest_μB": 1.76, "highest_filled_orbital": {"eV": 3.51, "percent_on_the_guest": 72}, "lowest_empty_orbital": {"eV": 4.22, "percent_on_the_guest": 60}}, "-3": {"nearest_atoms_Å": {"O": [2.06, 2.07, 2.07, 2.18, 2.24], "Zr": [2.55, 2.87]}, "guest_off_its_site_Å": 0.71, "largest_move_of_a_host_atom_Å": 0.98, "the_cell's_moment_μB": 0, "highest_filled_orbital": {"eV": 2.94, "percent_on_the_guest": 68}, "lowest_empty_orbital": {"eV": 4.36, "percent_on_the_guest": 6}}, "-4": {"nearest_atoms_Å": {"O": [2.02, 2.07, 2.14, 2.18, 2.77], "Zr": [2.59, 2.75]}, "guest_off_its_site_Å": 0.56, "largest_move_of_a_host_atom_Å": 1.82, "the_cell's_moment_μB": 1, "moment_on_the_guest_μB": 0.88, "highest_filled_orbital": {"eV": 2.55, "percent_on_the_guest": 59}, "lowest_empty_orbital": {"eV": 3.67, "percent_on_the_guest": 52}}, "-5": {"nearest_atoms_Å": {"O": [2.07, 2.12, 2.18, 2.21, 2.84], "Zr": [2.56, 2.62]}, "guest_off_its_site_Å": 0.63, "largest_move_of_a_host_atom_Å": 1.85, "the_cell's_moment_μB": 0, "highest_filled_orbital": {"eV": 2.95, "percent_on_the_guest": 64}, "lowest_empty_orbital": {"eV": 4.35, "percent_on_the_guest": 1}}}}, "HSE06": {"moments_and_shares": "Hirshfeld's and Voronoi's, in our DFT code", "nearest_atoms_of_the_replaced_atom_Å": {"O": [2.06, 2.06, 2.15, 2.15, 2.17, 2.26, 2.27]}, "by_charge": {"+3": {"nearest_atoms_Å": {"O": [1.8, 1.82, 1.87, 1.92, 2.0, 2.17, 2.23]}, "guest_off_its_site_Å": 0.04, "largest_move_of_a_host_atom_Å": 0.31, "the_cell's_moment_μB": 0, "highest_filled_orbital": {"eV": -0.11, "percent_on_the_guest": 0}, "lowest_empty_orbital": {"eV": 2.71, "percent_on_the_guest": 52}}, "+2": {"nearest_atoms_Å": {"O": [1.84, 1.88, 1.97, 1.99, 2.0, 2.14, 2.22]}, "guest_off_its_site_Å": 0.05, "largest_move_of_a_host_atom_Å": 0.23, "the_cell's_moment_μB": 1, "moment_on_the_guest_μB": 0.75, "highest_filled_orbital": {"eV": 1.11, "percent_on_the_guest": 49}, "lowest_empty_orbital": {"eV": 3.2, "percent_on_the_guest": 52}}, "+1": {"nearest_atoms_Å": {"O": [1.95, 1.99, 2.0, 2.06, 2.08, 2.13, 2.14]}, "guest_off_its_site_Å": 0.05, "largest_move_of_a_host_atom_Å": 0.15, "the_cell's_moment_μB": 2, "moment_on_the_guest_μB": 1.52, "highest_filled_orbital": {"eV": 1.44, "percent_on_the_guest": 50}, "lowest_empty_orbital": {"eV": 4.44, "percent_on_the_guest": 58}}, "0": {"nearest_atoms_Å": {"O": [1.96, 1.99, 2.04, 2.09, 2.11, 2.14, 2.77]}, "guest_off_its_site_Å": 0.25, "largest_move_of_a_host_atom_Å": 0.28, "the_cell's_moment_μB": 3, "moment_on_the_guest_μB": 2.33, "highest_filled_orbital": {"eV": 1.81, "percent_on_the_guest": 58}, "lowest_empty_orbital": {"eV": 5.14, "percent_on_the_guest": 43}}, "-1": {"nearest_atoms_Å": {"O": [2.0, 2.03, 2.11, 2.14, 2.2, 2.21, 2.75]}, "guest_off_its_site_Å": 0.23, "largest_move_of_a_host_atom_Å": 0.27, "the_cell's_moment_μB": 2, "moment_on_the_guest_μB": 1.63, "highest_filled_orbital": {"eV": 3.79, "percent_on_the_guest": 62}, "lowest_empty_orbital": {"eV": 5.48, "percent_on_the_guest": 3}}, "-4": {"nearest_atoms_Å": {"O": [2.01, 2.08, 2.12, 2.18, 2.8], "Zr": [2.58, 2.74]}, "guest_off_its_site_Å": 0.57, "largest_move_of_a_host_atom_Å": 1.83, "the_cell's_moment_μB": 1, "moment_on_the_guest_μB": 0.84, "highest_filled_orbital": {"eV": 2.92, "percent_on_the_guest": 49}, "lowest_empty_orbital": {"eV": 4.93, "percent_on_the_guest": 33}}, "-5": {"nearest_atoms_Å": {"O": [2.06, 2.13, 2.18, 2.21, 2.87], "Zr": [2.55, 2.61]}, "guest_off_its_site_Å": 0.63, "largest_move_of_a_host_atom_Å": 1.84, "the_cell's_moment_μB": 0, "highest_filled_orbital": {"eV": 3.33, "percent_on_the_guest": 53}, "lowest_empty_orbital": {"eV": 5.48, "percent_on_the_guest": 1}}}}, "DD-RSH-CAM": {"moments_and_shares": "Hirshfeld's and Voronoi's, in our DFT code", "nearest_atoms_of_the_replaced_atom_Å": {"O": [2.05, 2.07, 2.14, 2.14, 2.16, 2.27, 2.29]}, "by_charge": {"+3": {"nearest_atoms_Å": {"O": [1.76, 1.81, 1.83, 1.87, 1.99, 2.21, 2.35]}, "guest_off_its_site_Å": 0.06, "largest_move_of_a_host_atom_Å": 0.39, "the_cell's_moment_μB": 0, "highest_filled_orbital": {"eV": -0.11, "percent_on_the_guest": 0}, "lowest_empty_orbital": {"eV": 3.85, "percent_on_the_guest": 51}}, "+2": {"nearest_atoms_Å": {"O": [1.83, 1.88, 1.96, 1.96, 1.99, 2.13, 2.26]}, "guest_off_its_site_Å": 0.05, "largest_move_of_a_host_atom_Å": 0.23, "the_cell's_moment_μB": 1, "moment_on_the_guest_μB": 0.79, "highest_filled_orbital": {"eV": 1.0, "percent_on_the_guest": 48}, "lowest_empty_orbital": {"eV": 4.15, "percent_on_the_guest": 52}}, "+1": {"nearest_atoms_Å": {"O": [1.94, 1.99, 1.99, 2.04, 2.08, 2.13, 2.15]}, "guest_off_its_site_Å": 0.04, "largest_move_of_a_host_atom_Å": 0.15, "the_cell's_moment_μB": 2, "moment_on_the_guest_μB": 1.57, "highest_filled_orbital": {"eV": 1.3, "percent_on_the_guest": 49}, "lowest_empty_orbital": {"eV": 5.57, "percent_on_the_guest": 57}}, "0": {"nearest_atoms_Å": {"O": [1.96, 1.98, 2.04, 2.09, 2.1, 2.14, 2.79]}, "guest_off_its_site_Å": 0.25, "largest_move_of_a_host_atom_Å": 0.29, "the_cell's_moment_μB": 3, "moment_on_the_guest_μB": 2.39, "highest_filled_orbital": {"eV": 1.65, "percent_on_the_guest": 57}, "lowest_empty_orbital": {"eV": 6.26, "percent_on_the_guest": 37}}, "-1": {"nearest_atoms_Å": {"O": [2.0, 2.03, 2.12, 2.15, 2.2, 2.21, 2.77]}, "guest_off_its_site_Å": 0.24, "largest_move_of_a_host_atom_Å": 0.28, "the_cell's_moment_μB": 2, "moment_on_the_guest_μB": 1.66, "highest_filled_orbital": {"eV": 3.98, "percent_on_the_guest": 65}, "lowest_empty_orbital": {"eV": 6.53, "percent_on_the_guest": 2}}, "-4": {"nearest_atoms_Å": {"O": [2.01, 2.08, 2.12, 2.2, 2.8], "Zr": [2.6, 2.76]}, "guest_off_its_site_Å": 0.55, "largest_move_of_a_host_atom_Å": 1.84, "the_cell's_moment_μB": 1, "moment_on_the_guest_μB": 0.95, "highest_filled_orbital": {"eV": 3.32, "percent_on_the_guest": 50}, "lowest_empty_orbital": {"eV": 6.05, "percent_on_the_guest": 27}}, "-5": {"nearest_atoms_Å": {"O": [2.07, 2.14, 2.17, 2.23, 2.89], "Zr": [2.55, 2.62]}, "guest_off_its_site_Å": 0.63, "largest_move_of_a_host_atom_Å": 1.87, "the_cell's_moment_μB": 0, "highest_filled_orbital": {"eV": 3.59, "percent_on_the_guest": 55}, "lowest_empty_orbital": {"eV": 6.5, "percent_on_the_guest": 1}}}}}, "structure": {"host": {"relaxed_in": "r²SCAN", "relaxed_by": "our DFT code", "cell": {"a": 5.153, "b": 5.225, "c": 5.33, "beta": 99.41}, "sites": [["Zr", "4e", 0.2239, 0.0421, 0.2903], ["O", "4e", 0.0504, 0.7427, 0.5221], ["O", "4e", 0.4311, 0.167, 0.6554]], "starting_structure": "a measured one from the Crystallography Open Database"}, "defect_in_r²SCAN": {"supercell_vectors_Å": [[6.014, -5.225, -5.27], [6.014, 5.225, -5.27], [3.43, 0.0, 10.51]], "the_16_nearest_atoms_from_the_guest_by_charge_Å": {"+3": [["O", 1.09, 1.35, -0.62], ["O", 1.51, -1.05, 0.23], ["O", -0.58, -1.33, -1.24], ["O", -1.46, 1.01, 0.85], ["O", 0.66, 0.55, 1.82], ["O", -1.09, 1.0, -1.58], ["O", -1.03, -1.51, 1.2], ["Zr", 2.5, -0.44, 2.26], ["Zr", -0.43, 2.2, 2.63], ["Zr", 0.39, 2.19, -2.68], ["Zr", -2.26, -2.65, -0.39], ["Zr", -2.29, 2.63, -0.46], ["Zr", -2.7, -0.51, 2.23], ["Zr", -1.84, -0.43, -3.08], ["O", -3.44, -1.16, 0.35], ["O", 2.15, -1.96, -2.31]], "+2": [["O", 1.08, 1.37, -0.68], ["O", 1.52, -1.12, 0.22], ["O", 0.68, 0.58, 1.79], ["O", -0.58, -1.43, -1.31], ["O", -1.5, 1.02, 0.89], ["O", -1.1, 0.97, -1.57], ["O", -1.06, -1.53, 1.19], ["Zr", 2.49, -0.46, 2.22], ["Zr", -0.45, 2.18, 2.62], ["Zr", 0.39, 2.16, -2.68], ["Zr", -2.24, -2.63, -0.41], ["Zr", -2.29, 2.6, -0.45], ["Zr", -2.71, -0.51, 2.21], ["Zr", -1.83, -0.47, -3.07], ["O", -3.46, -1.16, 0.33], ["O", 1.29, -1.97, 2.89]], "+1": [["O", 1.63, -1.06, 0.2], ["O", 1.17, 1.45, -0.72], ["O", 0.74, 0.65, 1.76], ["O", -1.52, 1.08, 0.92], ["O", -0.58, -1.43, -1.4], ["O", -1.01, -1.5, 1.15], ["O", -1.08, 0.98, -1.57], ["Zr", 2.51, -0.43, 2.17], ["Zr", -0.42, 2.2, 2.6], ["Zr", -2.21, -2.6, -0.45], ["Zr", 0.45, 2.16, -2.65], ["Zr", -2.66, -0.45, 2.18], ["Zr", -2.23, 2.62, -0.45], ["Zr", -1.78, -0.44, -3.09], ["O", -3.41, -1.12, 0.29], ["O", 1.32, -1.93, 2.87]], "0": [["O", 1.68, -1.01, 0.07], ["O", 0.71, 0.75, 1.71], ["O", 1.02, 1.52, -0.88], ["O", -1.11, -1.45, 1.03], ["O", -1.62, 1.17, 0.74], ["O", -0.72, -1.26, -1.57], ["O", -1.37, 1.3, -2.01], ["Zr", 2.47, -0.36, 2.02], ["Zr", -0.51, 2.29, 2.42], ["Zr", -2.29, -2.47, -0.63], ["Zr", -2.77, -0.35, 2.02], ["O", 1.23, -1.85, 2.71], ["Zr", -2.28, 2.69, -0.65], ["Zr", 0.31, 2.24, -2.84], ["O", -3.51, -1.01, 0.13], ["Zr", -1.87, -0.29, -3.25]], "-1": [["O", 0.71, 0.71, 1.74], ["O", 1.74, -1.03, 0.07], ["O", 1.11, 1.53, -0.92], ["O", -1.1, -1.52, 1.03], ["O", -0.68, -1.31, -1.61], ["O", -1.69, 1.17, 0.8], ["O", -1.32, 1.27, -2.01], ["Zr", 2.49, -0.38, 1.99], ["Zr", -0.49, 2.25, 2.41], ["Zr", -2.7, -0.37, 2.01], ["Zr", -2.24, -2.48, -0.64], ["Zr", -2.23, 2.65, -0.64], ["O", 1.27, -1.88, 2.71], ["Zr", 0.38, 2.21, -2.83], ["O", -3.47, -1.03, 0.11], ["Zr", -1.83, -0.32, -3.26]], "-3": [["O", 1.61, -1.19, -0.51], ["O", 0.91, 1.27, -1.35], ["O", 0.08, 0.04, 2.07], ["O", -1.93, 0.91, 0.46], ["O", -1.24, -1.77, 0.6], ["Zr", 2.03, -0.58, 1.44], ["Zr", -0.65, 1.93, 2.02], ["O", -0.94, -1.76, -2.15], ["O", -1.49, 0.92, -2.41], ["Zr", -2.85, -0.66, 1.61], ["O", 1.19, -2.36, 2.18], ["Zr", -2.38, 2.32, -1.06], ["O", 3.38, 0.91, 0.34], ["Zr", 2.62, 2.35, -1.06], ["O", -1.3, 3.45, 0.55], ["Zr", 0.2, 1.88, -3.25]], "-4": [["O", 1.61, -1.2, -0.22], ["O", 1.01, 1.35, -1.21], ["O", -1.89, 0.92, 0.38], ["O", -1.16, -1.72, 0.68], ["Zr", -0.47, 1.73, 1.87], ["Zr", 2.11, -0.46, 1.7], ["O", -0.81, -1.71, -2.02], ["O", -1.4, 1.0, -2.33], ["Zr", -2.76, -0.61, 1.7], ["O", 0.66, 0.55, 3.22], ["O", 1.19, -2.18, 2.38], ["Zr", -2.35, 2.42, -0.99], ["O", 3.43, 0.97, 0.46], ["Zr", -2.3, -2.76, -0.96], ["Zr", 0.28, 1.94, -3.16], ["O", -1.21, 3.46, 0.66]], "-5": [["O", 1.65, -1.21, -0.34], ["O", 1.05, 1.31, -1.29], ["O", -1.95, 0.89, 0.4], ["O", -1.14, -1.78, 0.64], ["Zr", -0.47, 1.72, 1.84], ["Zr", 2.03, -0.46, 1.6], ["O", -0.8, -1.77, -2.07], ["O", -1.38, 0.95, -2.39], ["Zr", -2.71, -0.65, 1.66], ["O", 0.66, 0.52, 3.19], ["Zr", -2.29, 2.35, -1.03], ["O", 1.22, -2.23, 2.34], ["O", 3.47, 0.94, 0.41], ["O", -1.18, 3.44, 0.62], ["Zr", 0.32, 1.89, -3.21], ["Zr", -2.28, -2.8, -1.0]]}}}, "notes": {"on all the methods": ["Charges from +3 to −5 were calculated, in a supercell of 72 atoms whose images lie 9.6 Å apart. There, at one mean-value k-point, away from Γ, VASP relaxed 120 defect structures with PBEsol, and then, with r²SCAN, the best at each charge that the defect held. A relaxation stops, often at its first step in the second functional, once it is predicted to gain under 4 meV more in the first or 8 meV in the second (16 after its first step), and that gain is counted. One that runs out of steps may have up to 50 meV left. The size correction (after Kumagai and Oba) uses a static permittivity of 17 to 23 by axis. Of the structures in PBEsol, 44 began from random distortions, at charges of +3, +2, +1, 0, −1, −2 and −3, and one of these came to no usable end. Where PBEsol left other forms near the best there, the lowest few were relaxed in r²SCAN too. Last, twelve in PBEsol began from the best structure of a nearby charge. That stage found no clearly lower state that is counted. Since the first supercell's size can decide between close structures, one more of them, at a charge of −3, was relaxed in r²SCAN in a larger one too. No clearly lower state came of that. After all that, three more structures were supplied, since other runs of ours suggested a lower state or a further stable charge. At −2, −4 and −5 there were three from a separate search of ours for the same defect, in r²SCAN and HSE06, whose moves of the atoms were copied from a wider supercell. Each was relaxed in r²SCAN in the first supercell and, if it was sound there, in the larger one, which decides. At −4 and −5 it gave the only state that the defect holds by itself in r²SCAN. At −2 it gave no clearly lower state that is counted in r²SCAN. This study's search in PBEsol hadn't reached −4 and −5. No such find was supplied at other charges, whose changes in the larger supercell stay as they were.", "Only the nearest neighbours are listed, so longer bonds may be left out.", "Every value leaves out spin–orbit coupling, which in r²SCAN hardly changes the host's gap. It is strong in the 5d shell of Re, so any level or spin that involves that shell is less sure.", "The host was relaxed with its symmetry kept. On a coarser k-mesh that both codes took, VASP's gap with the supercell's PAW files differs from our DFT code's in HSE06 by +0.003 eV (+0.1%), and in DD-RSH-CAM by +0.014 eV (+0.2%).", "DD-RSH-CAM's share of exact exchange comes from the electronic permittivity in r²SCAN, and wasn't made self-consistent. Fitted to the screening in the random-phase approximation on r²SCAN's bands, its inverse range is 1.47 Å⁻¹.", "The search can still miss a lower structure. In 91 settled defects of a random sample, twelve further random starting structures at each charge that they held lowered the least energy at some Fermi level by over 0.1 eV in 11, in r²SCAN's first supercell. The median of those falls was 0.4 eV (17% of the gap), and the largest 1.9 eV. Counting unstable charges too, 27 of 424 states fell by over 0.1 eV. This record's values include no such further random structures.", "To scale any error here, 0.1 eV is 1.9% of this crystal's gap in HSE06. The tests and other runs of ours that the methods' notes cite mostly used earlier builds of the programs."], "on r²SCAN": ["Aligned by the mean electrostatic potential, HSE06's valence-band top lies 0.70 eV below r²SCAN's, and its conduction-band bottom 0.36 eV above r²SCAN's, whose gap is 4.15 eV with the supercell's settings. Unless it is said below, a deep level stays put while those edges move, so its depth changes by that edge's shift.", "With r²SCAN, VASP also relaxed the states that are stable or nearly so in a larger supercell, of 144 atoms whose images lie 12.5 Å apart, and corrected them likewise. That changed their energies by +0.06 eV at +3, +0.03 eV at +2, 0.00 eV at +1, +0.02 eV at 0, +0.04 eV at −1, +0.10 eV at −2, +0.12 eV at −3, +0.01 eV at −4 and +0.04 eV at −5. The results include those changes, while the structures and the relaxation that follows a capture are the first cell's. Any other charge takes the change of the nearest one that was repeated. Counting from the valence-band top, the first cell alone gave (+3/+2) at 1.53 eV; (+2/+1) at 2.03 eV; (+1/0) at 3.03 eV; (0/−1) at 4.47 eV; (−1/−3) at 4.57 eV; (−3/−5) at 4.73 eV. A still larger cell might move (−3/−4) by up to as much again, either way.", "The level (−1/−3) takes more than one electron at once (negative U), and there the charge −2 lies 0.15 eV higher.", "At a charge of +3, it has 7 O at 1.84 to 2.19 Å, where Zr had 7 O at 2.05 to 2.27 Å. At a charge of +2, with one unpaired electron and 84% of the atoms' spin on one Re, it has 7 O at 1.88 to 2.21 Å, where Zr had 7 O at 2.05 to 2.27 Å. At a charge of +1, with two unpaired electrons and 84% of the atoms' spin on one Re, it has 7 O at 1.96 to 2.14 Å, where Zr had 7 O at 2.05 to 2.27 Å. At a charge of 0, with three unpaired electrons and 86% of the atoms' spin on one Re, it has 6 O at 1.96 to 2.14 Å, where Zr had 7 O at 2.05 to 2.27 Å (of which 1 O is now 2.76 Å away). At a charge of −1, with two unpaired electrons and 89% of the atoms' spin on one Re, it has 6 O at 2.02 to 2.21 Å, where Zr had 7 O at 2.05 to 2.27 Å (of which 1 O is now 2.72 Å away).", "At a charge of 0 the defect can capture a hole from the valence-band top, which frees 3.05 eV. The atoms then move, by 3.9 amu^½ Å in mass-weighted distance, and give 1.26 eV to phonons, so the emission peaks at 1.79 eV. Of that relaxation, 0.31 eV is the correction for the cell's size, mostly for the ions' polarisation beyond it. The motion and its forces are only those within the cell. By the forces that set off that motion, the phonons' mean energy is 52 meV, and so the Huang–Rhys factor is 24. That makes the band 0.60 eV wide at half its height in the cold, and 0.69 eV at 300 K. The two states' parabolas cross 0.63 eV up, which is the classical barrier to capture without light. Any error in HSE06's gap passes into these energies. Stiff modes rule the phonons' mean energy, so the Huang–Rhys factor is a lower bound. This isn't the light of a transition within Re's own d or f shells, which wasn't calculated. The hole is taken from its band's edge, though by this method it first traps itself in this crystal, by 0.38 eV, which would lower the zero-phonon line by as much. In our tests of an earlier version of this method in GaN, emission peaks were 0.15 to 0.9 eV too low, or 4 to 26% of its gap.", "Where Re has a partly filled d or f shell, its levels are less sure, since r²SCAN misplaces such a shell. At a charge of −5 the correction for the cell's size is 2.3 eV. It takes the charge as a point, and hasn't been tested here at so high a charge, so what rests on that state is less sure than usual. The study stops at a charge of −5, though the defect may have room for more electrons. So a level may be missing, and the formation energy too high where the Fermi level is high.", "O₂ is taken as no richer than at 1000 K and 1 bar, and all else is at 0 K. With the Fermi level less than 1.82 eV above the valence-band top, or less than 0.31 eV below the conduction-band bottom, its energy is below zero, so it would form until it had pushed the Fermi level back.", "The size correction reaches 2.3 eV in the first supercell, so the energy at a charge of −4 and −5 is less sure. The charge −4 is stable by only 0.06 eV, which is within this method's error, so it may not be stable at all. Its structure at a charge of −3, −4 and −5 isn't described here, and may differ by bonds that are broken or made. HSE06 often makes so wide a gap too narrow, by a few tenths of an eV or, in the widest, by over 2 eV, so levels may lie further from one edge or both than is given, and one just inside the true gap may be missed. The edges' error also passes into the formation energies of charged states, and of those with a shallow or localised carrier.", "The chemical potentials rest on energies at 0 K in r²SCAN, by our DFT code, of the elements, the host and any competing phases, each relaxed within its symmetry and searched for lower magnetic states in small cells. Those phases were picked from lists of known and predicted crystals by earlier calculations and learned potentials' estimates, so one may have been missed. Unmeasured cells that seem to be only the host with a little of the guest weren't counted.", "The formation energy depends only on the difference between the two chemical potentials, and other pairs may give the same."], "on HSE06": ["Our DFT code then relaxed the perfect cell and eleven of the defect's structures in HSE06, on the same lattice. The perfect cell's atoms moved by up to 0.01 Å, which gained 0.04 eV, and the defect's structures were given the same moves beforehand. The valence-band top and the gap of 5.29 eV are HSE06's by our DFT code for the crystal's own cell, whose atoms were relaxed likewise, but on a k-mesh and with its symmetry kept. That widened the gap by 0.08 eV.", "At each structure's end our DFT code searched for a lower electronic state, with the net spin free. The atoms were held in that search, so it can miss a state that is lower only once they have moved. For the states that count it found none more than 0.03 eV lower.", "Last, this hybrid relaxed the defect straight from each supplied structure. At −2, −4 and −5 that gave the state that counts, whose gain on relaxing is from there.", "With r²SCAN, VASP also relaxed the states that are stable or nearly so in a larger supercell, of 144 atoms whose images lie 12.5 Å apart, and corrected them likewise. That changed their energies by +0.06 eV at +3, +0.03 eV at +2, 0.00 eV at +1, +0.02 eV at 0, +0.04 eV at −1, +0.10 eV at −2, +0.12 eV at −3, +0.01 eV at −4 and +0.04 eV at −5. HSE06 wasn't run in that cell, and its energies at those charges are given the same changes. A still larger cell might move a level by up to as much again, either way. Any other charge takes the change of the nearest one that was repeated. But the hybrid's state takes +0.06 eV at −2 instead, which is r²SCAN's change for another of its structures or spins.", "As the Fermi level rises through the gap, the defect's charge goes from +3 to +2, then +1, then 0, then −1, then −4, then −5. (+3/+2) lies 1.47 eV above the valence-band top and 3.82 eV below the conduction-band bottom. (+2/+1) lies 2.00 eV above the valence-band top and 3.29 eV below the conduction-band bottom. (+1/0) lies 2.97 eV above the valence-band top and 2.32 eV below the conduction-band bottom. (0/−1) lies 4.64 eV above the valence-band top and 0.65 eV below the conduction-band bottom. (−1/−4) lies 4.85 eV above the valence-band top and 0.44 eV below the conduction-band bottom. It takes more than one electron at once, but there the charge −2 lies 0.05 eV higher and −3 lies 0.02 eV higher, so near that a negative U isn't shown. (−4/−5) lies 4.92 eV above the valence-band top and 0.37 eV below the conduction-band bottom.", "Counting from the valence-band top, the study from r²SCAN's energies, in HSE06's gap of 5.21 eV on r²SCAN's structure, has (+3/+2) at 1.49 eV; (+2/+1) at 2.01 eV; (+1/0) at 3.05 eV; (0/−1) at 4.49 eV; (−1/−3) at 4.61 eV; (−3/−4) at 4.62 eV; (−4/−5) at 4.74 eV.", "At a charge of +3, it has 7 O at 1.80 to 2.23 Å, where Zr had 7 O at 2.05 to 2.27 Å. At a charge of +2, with one unpaired electron and 75% of the atoms' spin on one Re, it has 7 O at 1.84 to 2.22 Å, where Zr had 7 O at 2.05 to 2.27 Å. At a charge of +1, with two unpaired electrons and 76% of the atoms' spin on one Re, it has 7 O at 1.95 to 2.14 Å, where Zr had 7 O at 2.05 to 2.27 Å. At a charge of 0, with three unpaired electrons and 78% of the atoms' spin on one Re, it has 6 O at 1.96 to 2.14 Å, where Zr had 7 O at 2.05 to 2.27 Å (of which 1 O is now 2.77 Å away). At a charge of −1, with two unpaired electrons and 81% of the atoms' spin on one Re, it has 6 O at 2.00 to 2.21 Å, where Zr had 7 O at 2.05 to 2.27 Å (of which 1 O is now 2.75 Å away).", "At a charge of −3 it can rearrange, but the best such structure that was found misses being stable by 0.02 eV where it comes nearest: it has 5 O at 2.05 to 2.25 Å, where Zr had 7 O at 2.05 to 2.27 Å (of which 2 O are now 2.95 to 2.98 Å away), and lies 0.7 Å off the site, and one O atom has moved 1.0 Å off its site.", "The defect's own relaxation in HSE06 gained 0.12 eV at +3, 0.04 eV at +2, 0.01 eV at +1, 0.01 eV at 0, 0.01 eV at −1, 0.29 eV at −2, 0.03 eV at −3, 0.82 eV at −4 and 0.93 eV at −5.", "At a charge of 0 the defect can capture a hole from the valence-band top, which frees 2.97 eV. The atoms then move, by 4.0 amu^½ Å in mass-weighted distance, and give 1.37 eV to phonons, so the emission peaks at 1.59 eV. Of that relaxation, 0.34 eV is the correction for the cell's size, mostly for the ions' polarisation beyond it. The motion and its forces are only those within the cell. By the forces that set off that motion, the phonons' mean energy is 59 meV, and so the Huang–Rhys factor is 23. That makes the band 0.67 eV wide at half its height in the cold, and 0.74 eV at 300 K. The two states' parabolas cross 0.46 eV up, which is the classical barrier to capture without light. Any error in HSE06's gap passes into these energies. Stiff modes rule the phonons' mean energy, so the Huang–Rhys factor is a lower bound. This isn't the light of a transition within Re's own d or f shells, which wasn't calculated. This hybrid's light, as it's calculated here, wasn't checked against measurement.", "Where Re has a partly filled d or f shell, its levels are less sure, since its starting structures and spins come mostly from semilocal functionals, and a hybrid too can misplace such a shell. At a charge of −5 the correction for the cell's size is 2.0 eV. It takes the charge as a point, and hasn't been tested here at so high a charge, so what rests on that state is less sure than usual. The study stops at a charge of −5, though the defect may have room for more electrons. So a level may be missing where the Fermi level is high.", "HSE06 often makes so wide a gap too narrow, by a few tenths of an eV or, in the widest, by over 2 eV, so levels may lie further from one edge or both than is given, and one just inside the true gap may be missed."], "on DD-RSH-CAM": ["Our DFT code then relaxed the perfect cell and eleven of the defect's structures in DD-RSH-CAM, on the same lattice. The perfect cell's atoms moved by up to 0.06 Å, which gained 0.17 eV, and the defect's structures were given the same moves beforehand. The valence-band top and the gap of 6.33 eV are DD-RSH-CAM's by our DFT code for the crystal's own cell, whose atoms were relaxed likewise, but on a k-mesh and with its symmetry kept. That widened the gap by 0.17 eV. DD-RSH-CAM's share of exact exchange falls from 100% at short range to 21% at long range, which is the inverse of the crystal's electronic permittivity, and is half way between at 0.3 Å. Where a band edge is made of d levels whose shell isn't full, DD-RSH-CAM's gap can be far too wide: by 1 to 3 eV in the monoxides from MnO to NiO (Liu et al., 2020, J. Phys.: Condens. Matter 32, 015502). In our tests it is 0.7 eV too wide in TiO₂, whose shell is empty, and in LiCoO₂, whose cobalt has no moment, it is 6.5 eV where HSE06 gives 4.2.", "At each structure's end our DFT code searched for a lower electronic state, with the net spin free. The atoms were held in that search, so it can miss a state that is lower only once they have moved. For the states that count it found none more than 0.03 eV lower.", "Last, this hybrid relaxed the defect straight from each supplied structure. At −2, −4 and −5 that gave the state that counts, whose gain on relaxing is from there.", "With r²SCAN, VASP also relaxed the states that are stable or nearly so in a larger supercell, of 144 atoms whose images lie 12.5 Å apart, and corrected them likewise. That changed their energies by +0.06 eV at +3, +0.03 eV at +2, 0.00 eV at +1, +0.02 eV at 0, +0.04 eV at −1, +0.10 eV at −2, +0.12 eV at −3, +0.01 eV at −4 and +0.04 eV at −5. DD-RSH-CAM wasn't run in that cell, and its energies at those charges are given the same changes. A still larger cell might move a level by up to as much again, either way. Any other charge takes the change of the nearest one that was repeated. But the hybrid's state takes +0.06 eV at −2 instead, which is r²SCAN's change for another of its structures or spins.", "As the Fermi level rises through the gap, the defect's charge goes from +3 to +2, then +1, then 0, then −1, then −4, then −5. (+3/+2) lies 1.97 eV above the valence-band top and 4.36 eV below the conduction-band bottom. (+2/+1) lies 2.40 eV above the valence-band top and 3.93 eV below the conduction-band bottom. (+1/0) lies 3.32 eV above the valence-band top and 3.01 eV below the conduction-band bottom. (0/−1) lies 5.34 eV above the valence-band top and 0.99 eV below the conduction-band bottom. (−1/−4) lies 5.66 eV above the valence-band top and 0.67 eV below the conduction-band bottom. It takes more than one electron at once, but there the charge −2 lies 0.04 eV higher and −3 lies 0.07 eV higher, so near that a negative U isn't shown. (−4/−5) lies 5.68 eV above the valence-band top and 0.65 eV below the conduction-band bottom.", "Counting from the valence-band top, the study from r²SCAN's energies, in HSE06's gap of 5.2 eV, has (+3/+2) at 1.49 eV; (+2/+1) at 2.01 eV; (+1/0) at 3.05 eV; (0/−1) at 4.49 eV; (−1/−3) at 4.61 eV; (−3/−4) at 4.62 eV; (−4/−5) at 4.74 eV. That puts (+3/+2) 3.71 eV, (+2/+1) 3.20 eV, (+1/0) 2.16 eV, (0/−1) 0.72 eV, (−1/−3) 0.60 eV, (−3/−4) 0.59 eV and (−4/−5) 0.46 eV below HSE06's conduction-band bottom.", "At a charge of +3, it has 7 O at 1.76 to 2.35 Å, where Zr had 7 O at 2.05 to 2.30 Å. At a charge of +2, with one unpaired electron and 78% of the atoms' spin on one Re, it has 7 O at 1.83 to 2.26 Å, where Zr had 7 O at 2.05 to 2.30 Å. At a charge of +1, with two unpaired electrons and 79% of the atoms' spin on one Re, it has 7 O at 1.94 to 2.15 Å, where Zr had 7 O at 2.05 to 2.30 Å. At a charge of 0, with three unpaired electrons and 80% of the atoms' spin on one Re, it has 6 O at 1.96 to 2.14 Å, where Zr had 7 O at 2.05 to 2.30 Å (of which 1 O is now 2.79 Å away), and lies 0.3 Å off the site. At a charge of −1, with two unpaired electrons and 83% of the atoms' spin on one Re, it has 6 O at 2.00 to 2.21 Å, where Zr had 7 O at 2.05 to 2.30 Å (of which 1 O is now 2.77 Å away).", "At a charge of −3 it can rearrange, but the best such structure that was found misses being stable by 0.07 eV where it comes nearest: it has 5 O at 2.04 to 2.28 Å, where Zr had 7 O at 2.05 to 2.30 Å (of which 2 O are now 2.97 to 3.00 Å away), and lies 0.7 Å off the site, and one O atom has moved 1.0 Å off its site.", "The defect's own relaxation in DD-RSH-CAM gained 0.23 eV at +3, 0.08 eV at +2, 0.01 eV at +1, 0.02 eV at 0, 0.03 eV at −1, 0.31 eV at −2, 0.07 eV at −3, 0.90 eV at −4 and 1.00 eV at −5.", "At a charge of 0 the defect can capture a hole from the valence-band top, which frees 3.32 eV. The atoms then move, by 4.1 amu^½ Å in mass-weighted distance, and give 1.43 eV to phonons, so the emission peaks at 1.89 eV. Of that relaxation, 0.35 eV is the correction for the cell's size, mostly for the ions' polarisation beyond it. The motion and its forces are only those within the cell. By the forces that set off that motion, the phonons' mean energy is 63 meV, and so the Huang–Rhys factor is 23. That makes the band 0.70 eV wide at half its height in the cold, and 0.77 eV at 300 K. The two states' parabolas cross 0.63 eV up, which is the classical barrier to capture without light. Any error in DD-RSH-CAM's gap passes into these energies. Stiff modes rule the phonons' mean energy, so the Huang–Rhys factor is a lower bound. This isn't the light of a transition within Re's own d or f shells, which wasn't calculated. This hybrid's light, as it's calculated here, wasn't checked against measurement.", "Where Re has a partly filled d or f shell, its levels are less sure, since its starting structures and spins come mostly from semilocal functionals, and a hybrid too can misplace such a shell. At a charge of −5 the correction for the cell's size is 2.1 eV. It takes the charge as a point, and hasn't been tested here at so high a charge, so what rests on that state is less sure than usual. The study stops at a charge of −5, though the defect may have room for more electrons. So a level may be missing where the Fermi level is high."]}, "run_times": ["HSE06 single point, with a search for lower states, in our DFT code (72 atoms): 295 s on 8 vCPUs (AMD EPYC).", "HSE06 relaxation, with a search for lower states, in our DFT code, 6 runs (72 atoms): 188 to 1,411 s each on 8 vCPUs (AMD EPYC, Intel Xeon).", "HSE06 band edges of the host in our DFT code (12 atoms): 12 s on 16 vCPUs (AMD EPYC).", "HSE06 relaxation of the host's own cell in our DFT code (12 atoms): 41 s on 8 vCPUs (AMD EPYC).", "HSE06 band edges of the host in our DFT code (12 atoms): 31 s on 8 vCPUs (Intel Xeon).", "HSE06 relaxation, with a search for lower states, in our DFT code, 6 runs (72 atoms): 18 to 41 s each on one H200.", "DD-RSH-CAM single point, with a search for lower states, in our DFT code (72 atoms): 439 s on 8 vCPUs (AMD EPYC).", "DD-RSH-CAM relaxation, with a search for lower states, in our DFT code, 7 runs (72 atoms): 479 to 5,296 s each on 8 vCPUs (AMD EPYC, Intel Xeon).", "DD-RSH-CAM band edges of the host in our DFT code (12 atoms): 20 s on 16 vCPUs (AMD EPYC).", "DD-RSH-CAM relaxation of the host's own cell in our DFT code (12 atoms): 230 s on 8 vCPUs (Intel Xeon).", "DD-RSH-CAM band edges of the host in our DFT code (12 atoms): 51 s on 8 vCPUs (AMD EPYC).", "DD-RSH-CAM relaxation, with a search for lower states, in our DFT code, 6 runs (72 atoms): 30 to 78 s each on one H200.", "HSE06 single point, with a search for lower states, in our DFT code (72 atoms): 23 s on one H200.", "DD-RSH-CAM single point, with a search for lower states, in our DFT code (72 atoms): 44 s on one H200.", "HSE06 single point of a reference in our DFT code, 2 runs (2 atoms): 41 to 48 s each on 8 vCPUs (AMD EPYC).", "r²SCAN single point, with a search for lower states, in our DFT code, 9 runs (72 atoms): 31 to 404 s each on 8 vCPUs (AMD EPYC, Intel Xeon).", "r²SCAN single point of a reference in our DFT code, 2 runs (2 atoms): 6 to 8 s each on 8 vCPUs (AMD EPYC).", "G₀W₀ of the host in our DFT code (12 atoms): 22 s on 16 vCPUs (AMD EPYC).", "G₀W₀ of a doped supercell in our DFT code, 2 runs (72 atoms): 44 to 47 s each on 16 vCPUs (AMD EPYC)."]}